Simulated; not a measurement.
{"formula": "MgHf2Zn3", "space_group": "P4/mmm", "property": "orbital make-up of the electronic states", "method": {"name": "r²SCAN, with Löwdin's projections of the states", "program": "our DFT code", "known_error": "In our tests on 61 crystals, our DFT code and VASP agreed within 0.05 eV on a centre and 1 point on a share nine times in ten, but another choice of orbitals often changes a share by 10 to 60% of itself, and typically moves a centre by 0.1 eV, or by 0.3 for an early metal's d and 0.7 for a metal's p."}, "notes": ["Our DFT code projects the states on free atoms' orbitals, made orthogonal by Löwdin's method, and our own script averages over energy, so counts and shares are approximate.", "A shell's centre is the mean energy of the middle 80% of its filled states, over all its element's atoms, and its marks are the means around their 10% and 90% points. Its count includes its share of the bonds, so a formally empty shell has one too.", "In our tests against measurement (in arXiv:1505.05245 and arXiv:2007.11150), r²SCAN put the d states of Zn and Cd 1.6 to 3.2 eV too high.", "Energies are from the Fermi level, and states are counted down to −17 eV. A shell may have gaps between its marks, so its centre is a mean and needn't be a level. Weight in a distant band can pull a mark far out, and the centre too.", "Densities of states are of both spins, and are converged to about 5%, except beside narrow peaks and in dips. Those at the Fermi level are averaged over about 0.1 eV, so beside a steep edge they take in its tail.", "The rest of the states lies in shells that aren't named, such as most elements' outer s, or in no orbital, as between the atoms. Most metals' empty p shells aren't projected on, so their neighbours' counts and shares take in part of that weight.", "These states are calculated without spin–orbit coupling, which would split Hf 5d."], "values": {"filled_shells": {"Hf 5d": {"electrons_per_atom": 3.6, "centre_eV": -1.81, "lower_mark_eV": -5.3, "upper_mark_eV": -0.2}, "Zn 3d": {"electrons_per_atom": 9.9, "centre_eV": -7.37, "lower_mark_eV": -7.6, "upper_mark_eV": -7.1}}, "states_at_the_fermi_level_per_eV_per_atom": 0.65, "mean_states_per_eV_per_atom_in_ranges_from_the_fermi_level": {"−1.5 to 0 eV": 0.61, "−0.3 to 0 eV": 0.7, "0 to 0.3 eV": 0.5, "0 to 1.5 eV": 0.37}, "shares_at_the_fermi_level_percent": {"Hf 5d": 73, "Zn 3d": 2, "the rest": 25}, "states_at_the_fermi_level_per_eV_per_atom_of_its_element": {"Hf 5d": 1.43, "Zn 3d": 0.02}}, "structure": {"cell": {"a": 3.06, "c": 11.201}, "sites": [["Mg", "1a", 0, 0, 0], ["Hf", "2g", 0, 0, 0.3301], ["Zn", "1d", 0.5, 0.5, 0.5], ["Zn", "2h", 0.5, 0.5, 0.161]], "relaxed_in": "r²SCAN", "starting_structure": "a calculated one from the Alexandria database"}, "ground_state": {"method": "r²SCAN", "program": "our DFT code", "energy_above_hull_meV_per_atom": 57, "magnetic_order": "none"}, "notes_on_the_results": {"notes": ["Within 1.5 eV of the Fermi level the density of states, per eV and atom and averaged over about 0.1 eV, is highest (0.75) at −0.10 eV. It stays above half of that from −2.38 to +0.68 eV, which reaches beyond those 1.5 eV. Within 1.5 eV of the Fermi level it is lowest (0.27) at +1.00 eV."]}, "run_times": {"this_property": ["Our DFT code, r²SCAN single point with density of states (6 atoms, 576 k-points, 2,646-point k-mesh for the density of states): 39 s on 4 vCPUs (AMD EPYC)."]}}